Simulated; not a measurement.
{"material": "amorphous Ti₀.₉Zr₀.₁O₂ on monolayer MoS₂", "family": "amorphous insulators on monolayer channels", "design": {"channel": "MoS2", "host": "Ti", "guest": "Zr", "share": 0.1, "nitrogen": 0}, "what": "one cell of amorphous Ti₀.₉Zr₀.₁O₂", "formula": "Ti31Zr3O68", "method": "Quenched from the melt with the learned potential PET-MAD, which also gave the vibrations, and relaxed with its cell in r²SCAN (our DFT code). The gap with vibrations is from one snapshot, so its difference from the gap at rest is noisy. A gap is at Γ. It passes over one filled level for every 20 anions, and up to as many empty ones that are spread over fewer than ten atoms. The number of empty levels that are passed over is 0 in r²SCAN, 0 in HSE06, and in dielectric-dependent PBE0 0 at rest and 2 in the snapshot. So those four gaps may not all end on the same level. With no empty level passed over in each, and the same filled ones, the gaps would be 3.07, 4.23, 4.62 and 4.09 eV. Our DFT code is version 0.2.0, and VASP is version 6.6.1, in our patched build r10. PET-MAD gives forces in two ways, as the gradient of its energy and by a quicker direct prediction, which needn't agree with it. This cell was quenched with the gradient, and the glasses in the method's own check against measurements with the direct forces. The optical permittivity is from r²SCAN in VASP.", "check_against_measurements": {"summary": "This method failed its check, against 20 barriers for holes by photoemission on MoS₂ and WS₂ of one or more layers. A change of insulator was 1.31 eV off (root mean square), where 0.5 was allowed and predicting no change gives 1.28. The values were 1.0 eV off, and the worst, one each of TiO₂ and ZnO, 2.5 eV. Three changes of channel on silica were 0.95 eV off, against 0.57. Six conduction edges by internal photoemission were from 0.4 eV too low to 1.4 eV too high. These figures are from before hydrogen was tethered to the anions in the melt. The channel's gap, which the barrier for electrons subtracts, is unchecked, as are the density, the permittivity and the bonds.", "properties": {}}, "caveats": ["By our own rule, a cell is partly crystallised if its cations' strongest Bragg peak is over half a perfect crystal's. Glassy ones have 0.15 to 0.4 of it, and some lie between.", "The hybrid's gaps of these glasses can miss those of real films by about 2 eV either way. Silica's is 9.9 eV against a measured 8.9 (Afanas'ev and Stesmans, 2000)."], "quench_ps": 14.7, "partly_crystallised": false, "density_g_cm3": 3.587, "optical_permittivity_zz": 4.767, "gap_ev": {"r2scan": 3.073, "hse06": 4.231, "dielectric_dependent_pbe0": 4.619, "dielectric_dependent_pbe0_with_vibrations": 4.447}, "cations": {"Ti": {"anions_around": 5.226, "median_bond_angstrom": 1.9}, "Zr": {"anions_around": 7.333, "median_bond_angstrom": 2.175}}, "largest_force_left_ev_angstrom": 0.04, "structure_from_learned_potential": {"lattice_angstrom": [[10.992, 0.0, 0.0], [0.0, 10.992, 0.0], [0.0, 0.0, 10.992]], "sites_fractional": [["O", 0.6301, 0.7623, 0.1825], ["O", 0.3764, 0.635, 0.5567], ["O", 0.7024, 0.8956, 0.3769], ["O", 0.2429, 0.404, 0.3907], ["Ti", 0.7763, 0.717, 0.5297], ["Ti", 0.4196, 0.4671, 0.5721], ["O", 0.7836, 0.108, 0.5465], ["Ti", 0.7409, 0.4024, 0.0198], ["O", 0.4977, 0.5185, 0.1922], ["O", 0.9937, 0.5738, 0.2425], ["Ti", 0.2827, 0.7411, 0.1001], ["O", 0.0334, 0.9783, 0.4777], ["Zr", 0.1055, 0.3738, 0.5307], ["O", 0.3413, 0.9599, 0.8727], ["O", 0.3889, 0.6523, 0.011], ["Ti", 0.8426, 0.2817, 0.4482], ["Ti", 0.4486, 0.7851, 0.5059], ["Ti", 0.8296, 0.1909, 0.7001], ["O", 0.5334, 0.2811, 0.2067], ["Ti", 0.1068, 0.0931, 0.5735], ["O", 0.5492, 0.4547, 0.684], ["Zr", 0.0081, 0.0821, 0.8879], ["O", 0.9671, 0.2269, 0.5667], ["Ti", 0.8568, 0.494, 0.2663], ["O", 0.741, 0.7577, 0.923], ["O", 0.4961, 0.4755, 0.4211], ["O", 0.9784, 0.5947, 0.8899], ["O", 0.0914, 0.8518, 0.2579], ["O", 0.0126, 0.2332, 0.0288], ["O", 0.5896, 0.1577, 0.4285], ["O", 0.7057, 0.3687, 0.3666], ["O", 0.6765, 0.2529, 0.7639], ["O", 0.5968, 0.7108, 0.497], ["Ti", 0.7635, 0.726, 0.0794], ["O", 0.7197, 0.2273, 0.0403], ["O", 0.3219, 0.3879, 0.0304], ["O", 0.4064, 0.3001, 0.8068], ["O", 0.2451, 0.6289, 0.2241], ["O", 0.6207, 0.9457, 0.8396], ["O", 0.7613, 0.6059, 0.3611], ["Ti", 0.2412, 0.2995, 0.7942], ["Ti", 0.1475, 0.5238, 0.2929], ["Ti", 0.2286, 0.253, 0.3033], ["Ti", 0.0585, 0.7338, 0.8657], ["O", 0.1851, 0.2478, 0.6504], ["O", 0.7638, 0.5561, 0.1165], ["O", 0.2719, 0.0512, 0.543], ["Ti", 0.4743, 0.9587, 0.7742], ["O", 0.8043, 0.4388, 0.8641], ["Ti", 0.5748, 0.1612, 0.103], ["Ti", 0.4431, 0.4965, 0.0432], ["O", 0.4693, 0.9483, 0.4293], ["O", 0.7787, 0.3498, 0.5953], ["O", 0.1537, 0.746, 0.0026], ["O", 0.4502, 0.2928, 0.5502], ["O", 0.883, 0.0416, 0.0322], ["O", 0.2399, 0.1728, 0.1418], ["O", 0.8365, 0.0503, 0.7857], ["Ti", 0.7184, 0.4534, 0.7075], ["Ti", 0.4149, 0.0984, 0.4932], ["O", 0.3739, 0.1927, 0.358], ["O", 0.4864, 0.0951, 0.6678], ["O", 0.2061, 0.1773, 0.9013], ["Ti", 0.985, 0.4383, 0.8253], ["O", 0.7715, 0.5881, 0.6381], ["O", 0.1272, 0.2069, 0.417], ["O", 0.9951, 0.0782, 0.2226], ["O", 0.9495, 0.3939, 0.3948], ["Ti", 0.2991, 0.0313, 0.0164], ["Zr", 0.5809, 0.6152, 0.3169], ["O", 0.2116, 0.7849, 0.4943], ["O", 0.1388, 0.4, 0.886], ["O", 0.1449, 0.7009, 0.7266], ["O", 0.9262, 0.7521, 0.4739], ["O", 0.2602, 0.4633, 0.6361], ["O", 0.4537, 0.753, 0.3249], ["Ti", 0.5224, 0.2574, 0.7045], ["O", 0.9539, 0.863, 0.855], ["O", 0.0107, 0.4599, 0.6716], ["Ti", 0.7787, 0.8817, 0.8089], ["O", 0.0787, 0.0399, 0.7218], ["Ti", 0.5647, 0.8877, 0.281], ["O", 0.1118, 0.5661, 0.466], ["O", 0.4486, 0.1205, 0.0126], ["O", 0.766, 0.8283, 0.6558], ["O", 0.4521, 0.845, 0.6593], ["O", 0.1404, 0.3769, 0.1949], ["Ti", 0.723, 0.0604, 0.4053], ["Ti", 0.8933, 0.1776, 0.1333], ["Ti", 0.5498, 0.3127, 0.3673], ["Ti", 0.1781, 0.2981, 0.0496], ["O", 0.8862, 0.8152, 0.1282], ["Ti", 0.2041, 0.6429, 0.586], ["O", 0.337, 0.9023, 0.1165], ["O", 0.5877, 0.4371, 0.9775], ["O", 0.8561, 0.3602, 0.1551], ["O", 0.946, 0.2535, 0.8042], ["O", 0.6012, 0.0297, 0.2043], ["Ti", 0.0657, 0.832, 0.4203], ["O", 0.119, 0.9892, 0.0159], ["Ti", 0.0086, 0.9389, 0.1377], ["O", 0.8143, 0.167, 0.3159]]}, "structure_after_r2scan": {"lattice_angstrom": [[10.965, 0.032, -0.066], [0.032, 11.062, 0.062], [-0.066, 0.062, 10.86]], "sites_fractional": [["O", 0.6323, 0.7609, 0.189], ["O", 0.3851, 0.6308, 0.5562], ["O", 0.7245, 0.8957, 0.3944], ["O", 0.237, 0.406, 0.3949], ["Ti", 0.7685, 0.7403, 0.5113], ["Ti", 0.4221, 0.4636, 0.5753], ["O", 0.7847, 0.1132, 0.5461], ["Ti", 0.7395, 0.3981, 0.017], ["O", 0.4916, 0.5063, 0.1953], ["O", 0.987, 0.5748, 0.2401], ["Ti", 0.2911, 0.7407, 0.1066], ["O", 0.0382, 0.9739, 0.4786], ["Zr", 0.1007, 0.3756, 0.5327], ["O", 0.3445, 0.963, 0.8692], ["O", 0.3949, 0.6538, 0.014], ["Ti", 0.841, 0.2842, 0.4491], ["Ti", 0.4094, 0.7955, 0.4916], ["Ti", 0.8271, 0.192, 0.7033], ["O", 0.5388, 0.273, 0.2051], ["Ti", 0.107, 0.0945, 0.571], ["O", 0.5493, 0.4505, 0.6902], ["Zr", 0.01, 0.0832, 0.889], ["O", 0.9671, 0.2304, 0.5687], ["Ti", 0.8495, 0.4941, 0.2646], ["O", 0.7417, 0.7589, 0.9238], ["O", 0.5011, 0.473, 0.4266], ["O", 0.9821, 0.5943, 0.8914], ["O", 0.0945, 0.848, 0.2621], ["O", 0.0133, 0.2296, 0.0314], ["O", 0.5906, 0.1598, 0.43], ["O", 0.7072, 0.3693, 0.3629], ["O", 0.6771, 0.2399, 0.7723], ["O", 0.5878, 0.739, 0.4628], ["Ti", 0.7636, 0.7245, 0.0818], ["O", 0.7215, 0.2213, 0.0424], ["O", 0.3206, 0.3881, 0.0287], ["O", 0.4079, 0.2953, 0.8129], ["O", 0.2419, 0.6247, 0.2249], ["O", 0.6203, 0.942, 0.8337], ["O", 0.7535, 0.6063, 0.3535], ["Ti", 0.2424, 0.2975, 0.7961], ["Ti", 0.1398, 0.5255, 0.2931], ["Ti", 0.2272, 0.2571, 0.3051], ["Ti", 0.0625, 0.7321, 0.8684], ["O", 0.1873, 0.2498, 0.6489], ["O", 0.7612, 0.5534, 0.1103], ["O", 0.2725, 0.0531, 0.5421], ["Ti", 0.4731, 0.9532, 0.7664], ["O", 0.8018, 0.4424, 0.8592], ["Ti", 0.5834, 0.1488, 0.1117], ["Ti", 0.4421, 0.4942, 0.0416], ["O", 0.4657, 0.9522, 0.4242], ["O", 0.7724, 0.3497, 0.5975], ["O", 0.1597, 0.746, 0.006], ["O", 0.4499, 0.2912, 0.5549], ["O", 0.8838, 0.0389, 0.0327], ["O", 0.2407, 0.175, 0.1447], ["O", 0.8403, 0.0482, 0.7862], ["Ti", 0.7196, 0.4675, 0.6984], ["Ti", 0.4165, 0.1019, 0.4947], ["O", 0.3754, 0.2025, 0.3605], ["O", 0.4883, 0.0936, 0.666], ["O", 0.2074, 0.1754, 0.9034], ["Ti", 0.9821, 0.4389, 0.8263], ["O", 0.7522, 0.5988, 0.6178], ["O", 0.1233, 0.2088, 0.4153], ["O", 0.9961, 0.0716, 0.2253], ["O", 0.9492, 0.3974, 0.397], ["Ti", 0.3015, 0.0316, 0.0154], ["Zr", 0.57, 0.6143, 0.3162], ["O", 0.2311, 0.7861, 0.4921], ["O", 0.137, 0.3965, 0.8858], ["O", 0.1495, 0.7018, 0.7258], ["O", 0.9257, 0.7544, 0.467], ["O", 0.2593, 0.4659, 0.6411], ["O", 0.4363, 0.7562, 0.3075], ["Ti", 0.5252, 0.2549, 0.7109], ["O", 0.9569, 0.8593, 0.8563], ["O", 0.0031, 0.4631, 0.6702], ["Ti", 0.7816, 0.8827, 0.8078], ["O", 0.0812, 0.0437, 0.7221], ["Ti", 0.5737, 0.8755, 0.302], ["O", 0.1132, 0.5759, 0.4688], ["O", 0.4545, 0.1126, 0.0219], ["O", 0.7694, 0.8309, 0.6529], ["O", 0.443, 0.8441, 0.6473], ["O", 0.1374, 0.3796, 0.1937], ["Ti", 0.7266, 0.0626, 0.4028], ["Ti", 0.8937, 0.1748, 0.1347], ["Ti", 0.5497, 0.3115, 0.3659], ["Ti", 0.1766, 0.2989, 0.0511], ["O", 0.8879, 0.8121, 0.1297], ["Ti", 0.2126, 0.6344, 0.5918], ["O", 0.3339, 0.9033, 0.1153], ["O", 0.5854, 0.434, 0.9758], ["O", 0.8551, 0.3596, 0.153], ["O", 0.9447, 0.2547, 0.8069], ["O", 0.6146, 0.0211, 0.2242], ["Ti", 0.0707, 0.8282, 0.4233], ["O", 0.1203, 0.9883, 0.0169], ["Ti", 0.0092, 0.936, 0.1372], ["O", 0.8178, 0.1702, 0.3146]]}, "run_times": ["r²SCAN and HSE06 on the channel in our DFT code, 2 runs (3 to 12 atoms): 8 to 30 s each on 16 vCPUs (AMD EPYC, Intel Xeon).", "melt and quench of the film with PET-MAD, 16 runs (126 atoms): 878 to 4,429 s each on 4 vCPUs (AMD EPYC, Intel Xeon).", "relaxation of the sheet on the film with PET-MAD and D3, 16 runs (162 atoms): 410 to 1,611 s each on 4 vCPUs (AMD EPYC, Intel Xeon).", "r²SCAN+rVV10 relaxation of the stack in our DFT code, 15 runs (162 atoms): 62 to 128 s each on 16 vCPUs (AMD EPYC, Intel Xeon).", "melt, quench and vibrations of the glass with PET-MAD, on its energy's gradient, 6 runs (102 atoms): 3,658 to 3,861 s each on 4 vCPUs (AMD EPYC).", "r²SCAN relaxation of the glass in our DFT code, 6 runs (102 atoms): 208 to 464 s each on 16 vCPUs (AMD EPYC, Intel Xeon).", "levels of the glass in our DFT code, once with HSE06 and twice with dielectric-dependent PBE0, 6 runs (102 atoms): 257 to 1,268 s each on 16 vCPUs (AMD EPYC, Intel Xeon).", "r²SCAN+rVV10 relaxation of the stack in our DFT code, with no result as it stopped with an error, 2 runs: 146 to 153 s each on 16 vCPUs (AMD EPYC)."]}